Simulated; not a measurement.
{"material": "amorphous SiO₂/largely crystalline HfO₂ with an oxide layer of 50% Ra and 50% Zr, at 10.9×10¹⁴ cations/cm²", "family": "thinner and thicker dipole layers between amorphous silica and largely crystalline hafnia", "design": {"dopant": "Ra", "codopant": "Zr", "share": 50, "cations": 12}, "added_cations_1e14_per_cm2": {"Ra": 5.44, "Zr": 5.44}, "method": "Learned potentials made this structure. NEP89 quenched the two films, and PET-MAD relaxed them, and then, with every mass set to 25 u, melted the middle of the stack at 5000 K, held it at 3200 K for 4.5 ps, cooled it to 1400 K in 9 ps and then to 100 K, and relaxed it. r²SCAN at 500 eV (PAW, Γ point, dipole correction) then relaxed it for up to 12 steps, towards 0.12 eV/Å. Atoms tagged 0 stayed where the potentials put them, and those tagged 2 moved as one body. The undoped stacks' and crystalline oxides' values were calculated beforehand in the DFT code, with the same PAW files. A threshold shift is the vacuum step of a blank, which is the same stack with a layer of HfO₂, less this stack's. The blank's layer has as many cations as this one. What HSE06 adds to the blank is taken from a blank with eight. No cell was tested for whether bonds still join the silica to the hafnia.", "check_against_measurements": "At this dose the method failed its check. With La, Al and Y, mean shifts from the blank were 0.37 V off, where predicting no shift gives 0.29, though the three came out in the measured order. From the stack with no layer, which wasn't the check's zero, they were 0.20 V off. The measured values were interpolated or scaled from other doses, and the other elements and quantities are unchecked at this one. No measured shift was compared for Ra. No measured shift was compared for Zr.", "limits": "There is no silicon channel, gate metal or fixed charge, and the layer was put at the interface by hand. The potentials have no explicit long-range electrostatics. PET-MAD's energies favour large dipoles more than r²SCAN's do, so it probably exaggerates differences between layers. The slab's free faces can set its gap. The melt's height is fixed by an assumed volume for each oxide, which the added thickness mostly repeats.", "note": "This is one small glass. Its step scatters from glass to glass by 0.6 to 1.2 V, depending on the layer, so only the mean of many is a prediction. A state's shares are as the DFT code divides it among the atoms, and another division would give other shares.", "zero_of_the_shifts": "The blank only adds HfO₂ to HfO₂, which should shift nothing, yet its vacuum step lies 0.41 ± 0.05 V from that of the stack with no layer, for an unknown cause. So the zero of these shifts is unsure by about that much, and those from the blank were mostly more negative than the measured ones.", "threshold_shift_of_all_cells_V": {"mean": -0.946, "standard_error": 0.072, "cells": 127, "mean_from_the_stack_with_no_layer": -0.534}, "r2SCAN": {"vacuum_step_hafnia_less_silica_eV": -0.287, "slab_gap_eV": 3.557, "highest_filled_state_shares": {"Si": 0.0, "O": 0.92, "Hf": 0.04, "Zr": 0.0, "Ra": 0.03}, "lowest_empty_state_shares": {"Si": 0.01, "O": 0.53, "Hf": 0.06, "Zr": 0.08, "Ra": 0.32}, "threshold_shift_V": -1.337, "largest_force_left_eV_per_angstrom": 0.108, "dopants": {"Ra": {"effective_coordination_number": 6.28, "oxygen_bond_angstrom": 2.817, "share_of_its_oxygens_on_Si": 0.38, "share_of_its_oxygens_on_Hf": 0.34}, "Zr": {"effective_coordination_number": 4.96, "oxygen_bond_angstrom": 2.06, "share_of_its_oxygens_on_Si": 0.36, "share_of_its_oxygens_on_Hf": 0.23}}, "Si_O_Si_bridges": 43, "oxygens_on_one_Si": 10, "O_O_bonds": 0}, "structure_from_the_learned_potentials": {"cell_angstrom": [10.5, 10.5, 31.0], "elements": "Si Si O O O O Si Si O Si Si Si O O Si O O O O O Si Si Si O Si Si O O Si Si O Si O O O O O Si Si O O O O O O O O O O O Si O Si O O O Si O O O Si O O O O O O O O Si Si O O O O O Hf Hf Hf O O O Hf O O O O O Hf O Hf O Hf O O O O Hf O O Hf O Hf Hf Hf O O Hf Hf O Hf O O O O O Hf O O O O O Hf Hf Hf O Hf O Hf O O O O O O Hf O O O O O Hf O Hf Zr O Ra O Zr O O O Ra Zr O O Ra O Ra O O O O Zr O O Zr Ra O O Ra O Zr O", "tags": "111011101000100000101010100111110001000011100110010010100101111001100101112111111212122221212121122212221112112222121112212121122211112222221121111111111111111111111111111111", "positions_angstrom": [[6.849, 4.237, 13.074], [8.18, 1.007, 9.173], [1.646, 5.732, 9.491], [2.651, 1.291, 7.177], [6.498, 2.69, 13.406], [7.698, 9.725, 12.032], [4.077, 8.143, 12.304], [8.625, 1.405, 6.067], [8.141, 7.1, 12.47], [2.862, 2.906, 7.107], [1.826, 6.92, 8.46], [10.411, 3.842, 6.018], [3.488, 6.641, 12.457], [6.499, 3.457, 7.34], [7.624, 4.631, 7.385], [4.256, 3.054, 6.186], [7.015, 5.874, 6.561], [8.949, 10.359, 5.645], [3.502, 4.236, 19.999], [7.37, 8.236, 5.519], [1.881, 1.796, 10.842], [3.783, 0.12, 7.214], [3.927, 3.523, 10.012], [3.461, 9.398, 6.183], [7.282, 8.167, 11.662], [7.291, 8.768, 8.725], [8.755, 1.414, 7.71], [0.505, 5.273, 11.76], [1.518, 4.679, 10.684], [7.134, 3.903, 10.049], [1.093, 3.117, 10.26], [3.959, 5.469, 13.548], [2.096, 7.242, 5.314], [6.136, 8.044, 7.835], [7.091, 1.838, 5.581], [3.27, 4.118, 13.947], [9.135, 4.276, 6.93], [0.604, 6.722, 5.801], [6.324, 7.329, 6.372], [3.176, 3.6, 8.566], [3.805, 8.832, 13.789], [1.702, 0.347, 10.139], [7.588, 2.361, 9.841], [7.843, 4.937, 8.948], [9.776, 2.42, 5.435], [7.446, 7.947, 10.085], [1.683, 8.351, 9.258], [1.421, 3.504, 6.6], [3.222, 7.095, 7.637], [7.537, 4.357, 11.569], [3.409, 7.758, 6.159], [8.639, 8.682, 7.766], [3.511, 8.008, 15.219], [4.869, 7.239, 5.65], [3.4, 9.058, 11.159], [10.0, 7.893, 5.536], [8.78, 8.806, 6.118], [8.999, 1.362, 12.718], [7.026, 10.352, 8.973], [8.914, 2.073, 15.355], [9.169, 10.465, 11.836], [5.535, 5.198, 13.158], [3.123, 4.492, 11.042], [5.224, 0.85, 6.99], [3.758, 9.966, 8.675], [3.542, 2.049, 10.668], [5.489, 3.881, 10.001], [0.204, 5.249, 5.181], [0.657, 6.54, 7.418], [2.634, 9.552, 9.785], [5.748, 2.313, 6.468], [9.26, 0.386, 10.258], [6.182, 4.499, 20.086], [3.698, 2.611, 21.994], [7.966, 2.593, 25.814], [7.628, 9.563, 18.315], [7.496, 6.086, 20.643], [4.87, 4.316, 21.679], [4.813, 7.88, 21.678], [3.457, 0.943, 20.051], [8.703, 0.818, 20.147], [2.716, 6.098, 25.808], [10.177, 7.84, 21.663], [10.408, 2.596, 25.757], [2.487, 6.256, 18.246], [7.968, 6.092, 25.809], [2.71, 9.597, 25.811], [10.362, 7.849, 23.8], [9.113, 7.845, 25.387], [1.004, 9.587, 22.065], [6.526, 9.593, 24.286], [1.002, 2.604, 22.17], [9.114, 0.842, 25.389], [0.916, 0.979, 20.151], [7.639, 4.34, 23.997], [8.706, 4.496, 20.076], [8.728, 7.749, 20.004], [3.86, 0.844, 25.387], [5.112, 0.843, 23.802], [7.641, 0.841, 24.001], [2.262, 2.607, 20.584], [5.112, 7.842, 23.8], [3.86, 7.846, 25.384], [3.862, 4.345, 25.388], [10.08, 0.862, 21.696], [3.744, 6.054, 21.799], [10.481, 4.044, 14.206], [1.276, 6.098, 24.281], [7.488, 9.625, 20.456], [6.238, 2.636, 22.04], [6.526, 6.092, 24.286], [7.64, 7.844, 23.999], [5.112, 4.343, 23.804], [10.363, 0.844, 23.801], [1.021, 6.119, 22.052], [10.409, 6.097, 25.754], [2.286, 6.07, 20.346], [6.193, 0.808, 20.145], [9.009, 2.641, 21.778], [2.39, 7.848, 23.992], [2.391, 0.847, 23.995], [3.74, 9.663, 21.872], [6.525, 2.59, 24.287], [7.55, 2.643, 20.24], [1.274, 9.598, 24.282], [8.984, 6.144, 21.997], [4.867, 0.878, 21.691], [10.404, 9.598, 25.756], [1.277, 2.596, 24.284], [2.715, 2.597, 25.812], [0.986, 4.262, 20.135], [10.107, 7.143, 14.396], [6.234, 7.787, 20.205], [7.733, 2.609, 18.277], [5.151, 9.593, 25.754], [9.113, 4.342, 25.384], [5.157, 2.593, 25.76], [5.159, 6.097, 25.76], [7.961, 9.593, 25.819], [2.391, 4.346, 23.997], [0.948, 7.848, 20.042], [10.114, 4.369, 21.648], [10.363, 4.342, 23.798], [2.27, 9.638, 20.386], [9.673, 5.683, 13.205], [3.978, 6.433, 14.925], [9.162, 4.405, 17.015], [3.452, 7.903, 20.143], [8.67, 7.84, 17.946], [4.528, 8.403, 16.379], [5.878, 0.635, 15.284], [5.697, 8.108, 12.12], [6.871, 7.664, 14.874], [7.551, 1.079, 14.409], [1.498, 1.756, 12.412], [1.944, 8.182, 15.606], [5.08, 0.044, 17.748], [2.042, 9.58, 18.332], [4.803, 5.259, 17.73], [10.078, 8.891, 16.787], [10.315, 9.612, 12.576], [0.782, 0.601, 14.973], [6.244, 9.605, 22.12], [1.375, 7.833, 17.67], [7.923, 4.903, 14.092], [8.542, 9.789, 14.763], [0.048, 2.113, 13.879], [9.833, 0.841, 17.757], [7.407, 6.488, 17.26], [8.99, 9.531, 21.845], [3.958, 1.677, 13.648], [10.255, 6.608, 17.906], [10.465, 9.171, 14.641], [6.235, 6.054, 22.188]]}, "structure_after_r2SCAN": {"cell_angstrom": [10.5, 10.5, 31.0], "elements": "Si Si O O O O Si Si O Si Si Si O O Si O O O O O Si Si Si O Si Si O O Si Si O Si O O O O O Si Si O O O O O O O O O O O Si O Si O O O Si O O O Si O O O O O O O O Si Si O O O O O Hf Hf Hf O O O Hf O O O O O Hf O Hf O Hf O O O O Hf O O Hf O Hf Hf Hf O O Hf Hf O Hf O O O O O Hf O O O O O Hf Hf Hf O Hf O Hf O O O O O O Hf O O O O O Hf O Hf Zr O Ra O Zr O O O Ra Zr O O Ra O Ra O O O O Zr O O Zr Ra O O Ra O Zr O", "tags": "111011101000100000101010100111110001000011100110010010100101111001100101112111111212122221212121122212221112112222121112212121122211112222221121111111111111111111111111111111", "positions_angstrom": [[6.928, 4.333, 13.094], [8.183, 1.015, 9.185], [1.66, 5.727, 9.471], [2.651, 1.291, 7.177], [6.554, 2.806, 13.467], [7.789, 9.737, 12.011], [4.168, 8.153, 12.268], [8.625, 1.405, 6.067], [8.255, 7.14, 12.424], [2.862, 2.906, 7.107], [1.826, 6.92, 8.46], [10.411, 3.842, 6.018], [3.576, 6.66, 12.427], [6.499, 3.457, 7.34], [7.624, 4.631, 7.385], [4.256, 3.054, 6.186], [7.015, 5.874, 6.561], [8.949, 10.359, 5.645], [3.796, 4.68, 19.973], [7.37, 8.236, 5.519], [1.909, 1.813, 10.833], [3.783, 0.12, 7.214], [3.936, 3.533, 10.013], [3.461, 9.398, 6.183], [7.374, 8.188, 11.629], [7.291, 8.768, 8.725], [8.755, 1.414, 7.71], [0.513, 5.288, 11.73], [1.53, 4.678, 10.671], [7.133, 3.916, 10.06], [1.114, 3.12, 10.22], [4.052, 5.524, 13.562], [2.096, 7.242, 5.314], [6.136, 8.044, 7.835], [7.091, 1.838, 5.581], [3.369, 4.152, 13.875], [9.135, 4.276, 6.93], [0.604, 6.722, 5.801], [6.324, 7.329, 6.372], [3.176, 3.6, 8.566], [3.957, 8.877, 13.739], [1.728, 0.352, 10.144], [7.576, 2.369, 9.832], [7.843, 4.937, 8.948], [9.776, 2.42, 5.435], [7.506, 7.936, 10.055], [1.682, 8.36, 9.236], [1.421, 3.504, 6.6], [3.222, 7.095, 7.637], [7.537, 4.394, 11.554], [3.409, 7.758, 6.159], [8.639, 8.682, 7.766], [3.632, 8.087, 15.187], [4.869, 7.239, 5.65], [3.444, 9.034, 11.125], [10.0, 7.893, 5.536], [8.78, 8.806, 6.118], [9.056, 1.434, 12.692], [7.026, 10.352, 8.973], [9.034, 2.253, 15.32], [9.244, 10.528, 11.841], [5.652, 5.336, 13.217], [3.132, 4.511, 11.022], [5.224, 0.85, 6.99], [3.758, 9.966, 8.675], [3.568, 2.06, 10.66], [5.494, 3.9, 9.981], [0.204, 5.249, 5.181], [0.657, 6.54, 7.418], [2.64, 9.549, 9.791], [5.748, 2.313, 6.468], [9.29, 0.422, 10.239], [6.471, 4.953, 20.039], [3.988, 3.05, 21.958], [8.252, 3.048, 25.755], [7.933, 9.964, 18.287], [7.791, 6.523, 20.598], [5.167, 4.757, 21.615], [5.109, 8.327, 21.616], [3.753, 1.392, 19.988], [9.0, 1.261, 20.102], [3.002, 6.552, 25.749], [10.458, 8.284, 21.602], [10.693, 3.051, 25.698], [2.757, 6.67, 18.246], [8.254, 6.546, 25.75], [2.995, 10.052, 25.753], [10.647, 8.303, 23.742], [9.398, 8.3, 25.328], [1.3, 10.026, 22.007], [6.811, 10.048, 24.228], [1.292, 3.04, 22.124], [9.399, 1.297, 25.33], [1.214, 1.418, 20.097], [7.924, 4.794, 23.939], [8.996, 4.937, 20.048], [9.008, 8.176, 19.97], [4.145, 1.299, 25.328], [5.398, 1.298, 23.744], [7.927, 1.295, 23.942], [2.562, 3.049, 20.552], [5.398, 8.297, 23.741], [4.146, 8.301, 25.325], [4.148, 4.8, 25.33], [10.374, 1.309, 21.631], [4.044, 6.497, 21.757], [10.653, 4.211, 14.254], [1.562, 6.553, 24.222], [7.793, 10.08, 20.385], [6.529, 3.076, 21.981], [6.812, 6.547, 24.227], [7.926, 8.299, 23.94], [5.398, 4.798, 23.745], [10.649, 1.299, 23.742], [1.31, 6.588, 22.004], [10.694, 6.552, 25.695], [2.584, 6.489, 20.316], [6.473, 1.227, 20.073], [9.305, 3.082, 21.728], [2.676, 8.303, 23.934], [2.677, 1.302, 23.937], [4.033, 10.119, 21.804], [6.811, 3.045, 24.228], [7.843, 3.078, 20.161], [1.559, 10.052, 24.223], [9.269, 6.59, 21.965], [5.166, 1.326, 21.616], [10.69, 10.052, 25.698], [1.562, 3.051, 24.225], [3.0, 3.052, 25.754], [1.292, 4.714, 20.128], [10.169, 7.296, 14.445], [6.499, 8.215, 20.128], [8.001, 3.052, 18.231], [5.436, 10.048, 25.696], [9.399, 4.796, 25.326], [5.442, 3.048, 25.702], [5.444, 6.552, 25.701], [8.247, 10.048, 25.761], [2.676, 4.801, 23.939], [1.215, 8.303, 19.964], [10.39, 4.812, 21.595], [10.648, 4.797, 23.74], [2.556, 10.09, 20.321], [9.784, 5.819, 13.241], [4.034, 6.499, 14.922], [9.368, 4.776, 16.835], [3.731, 8.344, 20.112], [8.926, 8.218, 17.89], [4.654, 8.48, 16.344], [6.007, 0.628, 15.236], [5.784, 8.137, 12.05], [6.935, 7.912, 14.803], [7.651, 1.218, 14.424], [1.538, 1.813, 12.39], [2.083, 8.367, 15.552], [5.252, 0.167, 17.778], [2.36, 9.981, 18.262], [5.133, 5.815, 17.743], [10.355, 9.243, 16.765], [10.424, 9.704, 12.554], [0.94, 0.813, 14.94], [6.54, 10.044, 22.061], [1.608, 8.192, 17.69], [8.054, 4.987, 14.067], [8.694, 9.94, 14.753], [0.115, 2.274, 13.868], [10.132, 1.207, 17.69], [7.645, 6.909, 17.19], [9.287, 9.974, 21.793], [3.985, 1.654, 13.675], [10.487, 6.958, 17.896], [10.606, 9.338, 14.652], [6.53, 6.508, 22.138]]}, "run_times": ["melt and quench of 2 cells with the learned potential PET-MAD, 64 runs (174 atoms): 2,303 to 6,166 s each on 4 vCPUs (AMD EPYC, Intel Xeon).", "r²SCAN relaxation, 127 runs (174 atoms): 258 to 2,136 s each on 16 vCPUs (AMD EPYC, Intel Xeon).", "HSE06 single point, 4 runs (174 atoms): 678 to 1,135 s each on 16 vCPUs (AMD EPYC)."]}